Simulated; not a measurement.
{"formula": "Sb2OSeS", "space_group": "C2/m", "property": "band gap under pressure", "method": {"name": "r²SCAN+rVV10, from cells of slightly less and more volume with the shape and atoms relaxed, at 0 K", "program": "dft", "known_error": "In our tests of r²SCAN on nine mostly stiff crystals without moments, the gap's dE/d ln V was on average 1.0 eV from the measured one and its dE/dP 7 meV per GPa, though a soft crystal's error per GPa can be many times that."}, "notes": ["Its molecules, chains or layers are only weakly bound to one another, so the modulus, and any slope per GPa, is rough.", "The slopes leave out spin–orbit coupling, which can change them.", "The remaining notes are on the crystal's structure and ground state.", "The gap in r²SCAN+rVV10 is typically 20 to 30% too narrow, by our tests."], "structure": {"cell": {"a": 11.244, "b": 4.07, "c": 10.275, "beta": 103.62}, "sites": [["Sb", "4i", 0.1147, 0, 0.388], ["Sb", "4i", 0.2014, 0, 0.8669], ["O", "4i", 0.2554, 0, 0.0689], ["Se", "4i", 0.4171, 0, 0.808], ["S", "4i", 0.3355, 0, 0.4125]], "relaxed_in": "r²SCAN+rVV10", "starting_structure": "a calculated one, made by putting other elements into a structure from the Materials Project or the Crystallography Open Database and relaxing it with the learned potential PET-OMat"}, "values": {"gap_slope_with_pressure_meV_per_GPa": -114, "gap_slope_with_log_volume_eV": 3.05, "least_direct_gap_slope_with_log_volume_eV": 2.55, "hydrostatic_bulk_modulus_GPa": 26.7}, "ground_state": {"method": "r²SCAN+rVV10", "program": "dft", "energy_above_hull_meV_per_atom": 3, "band_gap_eV": 1.22, "band_gap_with_spin_orbit_eV": 1.18, "magnetic_order": "none"}, "notes_on_the_results": {"notes": ["With 2% less and more volume (steps of 0.02 in ln V), and the shape and atoms relaxed, the pressure changes by +0.58 and −0.49 GPa, which is a bulk modulus of 26.7 GPa. Each 1% of volume changes a by 0.46%, b by 0.15% and c by 0.29%, and the angles too.", "The r²SCAN+rVV10 gap changes by −61 meV when squeezed and by +61 meV when stretched, so dE/d ln V is 3.05 eV and dE/dP is −114.2 meV per GPa.", "The least direct gap changes by −49 meV when squeezed and by +53 meV when stretched, so its dE/d ln V is 2.55 eV and its dE/dP is −95.3 meV per GPa."]}, "run_times": {"this_property": ["r²SCAN+rVV10 relaxation in a fixed cell, 9 runs (10 atoms, 180 k-points): from 12 s (4 steps) to 29 s (6 steps) on 16 vCPUs (AMD EPYC), summing to 2.8 min.", "r²SCAN+rVV10 single point with band energies, 3 runs (10 atoms, 48 k-points, bands at 53 k-points): 7 to 9 s each on 16 vCPUs (AMD EPYC), summing to 24 s.", "Together these used 51 vCPU-minutes."]}}